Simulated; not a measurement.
{"formula": "Na2LiAsBr6", "space_group": "R3", "property": "orbital make-up of the electronic states", "method": {"name": "r²SCAN+rVV10, with Löwdin's projections of the states", "program": "our DFT code", "known_error": "In our tests on 61 crystals, our DFT code and VASP agreed within 0.05 eV on a centre and 1 point on a share nine times in ten, but another choice of orbitals often changes a share by 10 to 60% of itself, and typically moves a centre by 0.1 eV, or by 0.3 for an early metal's d and 0.7 for a metal's p."}, "notes": ["Our DFT code projects the states on free atoms' orbitals, made orthogonal by Löwdin's method, and our own script averages over energy, so counts and shares are approximate.", "A shell's centre is the mean energy of the middle 80% of its filled states, over all its element's atoms, and its marks are the means around their 10% and 90% points. Its count includes its share of the bonds, so a formally empty shell has one too.", "Energies are from the valence-band top, and states are counted down to −17 eV. A shell may have gaps between its marks, so its centre is a mean and needn't be a level. Weight in a distant band can pull a mark far out, and the centre too.", "The shares of the highest filled and the lowest empty state are means over any states that are degenerate with them. Those within 0.3 eV can differ, since a flatter band nearby can outweigh that state.", "The rest of the states lies in shells that aren't named, such as most elements' outer s, or in no orbital, as between the atoms. Most metals' empty p shells aren't projected on, so their neighbours' counts and shares take in part of that weight.", "These states are calculated without spin–orbit coupling, which would split Br 4p.", "The remaining notes are on the crystal's structure and ground state.", "The gap of a halide in r²SCAN+rVV10 is typically 25 to 35% too narrow, by our tests."], "structure": {"cell": {"a": 6.879, "c": 20.487}, "sites": [["Na", "3a", 0, 0, 0], ["Na", "3a", 0, 0, 0.4991], ["Li", "3a", 0, 0, 0.1702], ["As", "3a", 0, 0, 0.8259], ["Br", "9b", 0.0108, 0.3521, 0.4201], ["Br", "9b", 0.0107, 0.6476, 0.5713]], "relaxed_in": "r²SCAN+rVV10", "starting_structure": "a calculated one from the Alexandria database"}, "values": {"filled_shells": {"As 4s": {"electrons_per_atom": 2.0, "centre_eV": -9.18, "lower_mark_eV": -13.7, "upper_mark_eV": -0.4}, "As 4p": {"electrons_per_atom": 2.4, "centre_eV": null, "lower_mark_eV": null, "upper_mark_eV": -3.1}, "Br 4p": {"electrons_per_atom": 5.5, "centre_eV": -1.51, "lower_mark_eV": -3.3, "upper_mark_eV": -0.5}}, "shares_within_0.3_eV_of_the_valence_band_top_percent": {"Br 4p": 84, "As 4s": 15, "the rest": 1}, "shares_within_0.3_eV_of_the_conduction_band_bottom_percent": {"As 4p": 55, "Br 4p": 35, "the rest": 10}, "shares_of_the_highest_filled_state_percent": {"Br 4p": 84, "As 4s": 15, "the rest": 1}, "shares_of_the_lowest_empty_state_percent": {"As 4p": 56, "Br 4p": 35, "the rest": 9}}, "ground_state": {"method": "r²SCAN+rVV10", "program": "our DFT code", "energy_above_hull_meV_per_atom": 37, "magnetic_order": "none"}, "notes_on_the_results": {"notes": ["Part of As 4p lies far down, among the s bands, which pull its lower mark down to −11.2 eV, and can pull its centre too, which comes out at −4.13 eV, so neither is given as a value."]}, "run_times": {"this_property": ["Our DFT code, r²SCAN+rVV10 single point with density of states (10 atoms, 5×5×5 k-mesh, 10×10×10 k-mesh for the density of states): 54 s on 16 vCPUs (Intel Xeon)."]}}